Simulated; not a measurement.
{"formula": "BaYAuSe3", "space_group": "Pnma", "property": "electric field gradients and quadrupole couplings", "method": {"name": "r²SCAN+rVV10", "program": "dft", "known_error": "These runs use's own PAW data, which differ from the ground state's."}, "notes": ["The gradients are for atoms at rest. Vzz is the tensor's principal value of largest size. A coupling is the size of eQVzz/h, for the isotope's tabulated quadrupole moment Q (Stone, IAEA, INDC(NDS)-0833, 2021). A site's number counts its element's sites in the structure's order.", "Spin–orbit coupling is left out, which can move the gradients at and beside Au. In our tests it moved some heavy elements' by next to nothing, and Bi's in Bi₂Se₃ by over half."], "caution": "Some of these results are doubtful; see the notes after them.", "values": {"sites": {"Ba": {"Vzz_1e21_V_per_m2": 4.74, "asymmetry": 0.19, "isotope": "137Ba", "quadrupole_coupling_size_MHz": 27.0, "highest_NQR_line_MHz": 13.6}, "Y": {"Vzz_1e21_V_per_m2": -2.85, "asymmetry": 0.69}, "Au": {"Vzz_1e21_V_per_m2": 7.32, "asymmetry": 0.18, "Vzz_axis": "towards a neighbouring Se", "isotope": "197Au", "quadrupole_coupling_size_MHz": 96.8, "highest_NQR_line_MHz": 48.7}, "Se1": {"Vzz_1e21_V_per_m2": -3.61, "asymmetry": 0.26}, "Se2": {"Vzz_1e21_V_per_m2": 20.0, "asymmetry": 0.17}, "Se3": {"Vzz_1e21_V_per_m2": -20.1, "asymmetry": 0.86}}}, "structure": {"cell": {"a": 14.2, "b": 4.202, "c": 10.855}, "sites": [["Ba", "4c", 0.2281, 0.25, 0.0449], ["Y", "4c", 0.0161, 0.25, 0.3307], ["Au", "4c", 0.4952, 0.25, 0.5948], ["Se", "4c", 0.1001, 0.25, 0.5685], ["Se", "4c", 0.3557, 0.25, 0.7554], ["Se", "4c", 0.3876, 0.25, 0.3688]], "relaxed_in": "r²SCAN+rVV10", "starting_structure": "a calculated one from the Open Quantum Materials Database"}, "ground_state": {"method": "r²SCAN+rVV10", "program": "dft", "energy_above_hull_meV_per_atom": 30, "magnetic_order": "none"}, "notes_on_the_results": {"notes": ["By Löwdin's projections in the DFT code, Au's d orbitals hold 9.75 electrons, and dxy + dx²−y² − (dxz + dyz)/2 − dz² is −0.01, with z along the axis of Vzz. These counts move charge from anions to cations, so they compare only between sites with like neighbours, and to about 0.03 electron. A positive imbalance makes Vzz more positive, but uneven p orbitals, which aren't counted, often outweigh it.", "The gradient at Au is less sure than the known error says. Those of linear gold(I) were 11 to 38% too small, and those of square-planar gold(III) up to 1.9 mm/s off, most of all where the measured one is near zero.", "Where the asymmetry is near 1, Vzz's sign and axis say little.", "The remaining notes are on the crystal's structure and ground state.", "Another structure of this formula, one built by analogy with a form of BaGdAuSe₃, in space group Cmcm, lies 14 meV per atom below the crystal.", "At its size, the gap in r²SCAN+rVV10 is typically 20 to 40% too narrow, by our tests, and can be under half the real one."]}, "run_times": {"this_property": ["r²SCAN+rVV10 single point with electric field gradients (24 atoms, 72 k-points): 72 s on 4 vCPUs (Intel Xeon).", "r²SCAN+rVV10 single point (24 atoms, 72 k-points): 17 s on 16 vCPUs (AMD EPYC).", "Together these used 9.3 vCPU-minutes."]}}